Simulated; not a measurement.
{"formula": "Y2CoO5", "space_group": "Pnma", "property": "Bader charges", "method": {"name": "r²SCAN+U (U = 2.3 eV on Co), with Bader's analysis of the density", "program": "our DFT code", "known_error": "In our tests on over 100 crystals, our DFT code's and VASP's mean charges of an element differed by 0.01 e in the median, and by about 0.3 e at most, in perchlorates, where our DFT code's match a calculation with all the electrons."}, "notes": ["Sites are numbered by element in the order of the structure's list, and are given only where an element's atoms differ by 0.05 e or more.", "A Bader charge is not an oxidation state: in a salt it's usually smaller, and in an alloy it also counts how the atoms share the space.", "Our own script averages the atoms' charges, and gives any maximum of the density on a bond between two like atoms of a non-metal or metalloid to those atoms.", "Electrons between the atoms, as in an electride, count as an atom's unless the density has a maximum there.", "The remaining notes are on the crystal's structure and ground state.", "r²SCAN+U can choose the wrong magnetic order, or give one to a crystal that really has none."], "caution": "The crystal's structure or ground state is in some doubt; see the notes after the results.", "structure": {"cell": {"a": 10.245, "b": 3.681, "c": 11.114}, "sites": [["Y", "4c", 0.1056, 0.25, 0.2218], ["Y", "4c", 0.1371, 0.25, 0.557], ["Co", "4c", 0.182, 0.25, 0.8787], ["O", "4c", 0.0158, 0.25, 0.8363], ["O", "4c", 0.2207, 0.25, 0.0395], ["O", "4c", 0.2617, 0.25, 0.381], ["O", "4c", 0.2623, 0.25, 0.7286], ["O", "4c", 0.4903, 0.25, 0.1034]], "relaxed_in": "r²SCAN+U (U = 2.3 eV on Co)", "starting_structure": "a calculated one from the Alexandria database"}, "values": {"mean_charges_e": {"Y": 2.26, "Co": 1.71, "O": -1.25}, "charges_of_unlike_sites_e": {"O1": -1.18, "O2": -1.23, "O3": -1.13, "O4": -1.23, "O5": -1.46}, "mean_basin_volumes_Å3": {"Y": 12.4, "Co": 8.3, "O": 14.3}}, "ground_state": {"method": "r²SCAN+U", "program": "our DFT code", "energy_above_hull_meV_per_atom": 87, "magnetic_order": "ferromagnetic"}, "notes_on_the_results": {"notes": ["The remaining notes are on the crystal's structure and ground state.", "The crystal comes out as a metal with its U, which suits insulators: a U favours moments, and an order of charges or orbitals that would open a gap can be missed."]}, "run_times": {"this_property": ["Our DFT code, r²SCAN+U single point with Bader charges (32 atoms, 256 k-points, spin-polarised): 2.9 min on 16 vCPUs (AMD EPYC)."]}}